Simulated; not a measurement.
{"formula": "Sc3Ni4Ge4", "space_group": "Immm", "property": "optical response and colour of a metal", "method": {"name": "r²SCAN", "program": "dft", "known_error": "In our tests on 21 metals, its reflectance near 633 nm missed the measured one by 4 percentage points in the median, but by 19 to 28 in copper, TiN and AuAl₂, and in an earlier test by 38 in VN."}, "notes": ["The spectrum is that of independent particles, without local fields or spin–orbit coupling. The free electrons' damping isn't calculated, but taken as 0.1 eV. The transitions between bands are smeared by 0.1 eV, and their lifetimes, which would smooth peaks and dips, are left out.", "A reflectance is a flat surface's at normal incidence, and the colour is that of its mirror reflection in daylight. They and ε are means over polarisations. The film is free-standing and has that mean ε, and the sunlight is AM1.5G. The sphere is far smaller than the wavelength, and a value for a range is a mean over photon energy.", "The lowest plasmon is taken as the first energy at which ε₁ rises through zero with an ε₂ under 2, or under 5 if that zero is sharp. The strongest peak of energy loss can lie far higher. Over 8 eV ε₁ often grazes zero, so the plasmon can be many eV wide, and another zero could have counted. Its energy hasn't been tested against measurement."], "structure": {"cell": {"a": 3.89, "b": 6.574, "c": 12.84}, "sites": [["Sc", "2a", 0, 0, 0], ["Sc", "4j", 0.5, 0, 0.373], ["Ni", "8l", 0, 0.3033, 0.3219], ["Ge", "4h", 0, 0.1954, 0.5], ["Ge", "4i", 0, 0, 0.2187]], "relaxed_in": "r²SCAN", "starting_structure": "a calculated one from the Materials Project"}, "values": {"unscreened_plasma_energy_of_free_electrons_eV": 2.69, "least_unscreened_plasma_energy_over_polarisations_eV": 2.11, "polarisation_of_plasmon_and_onset": "along a", "lowest_plasmon_eV": 17.06, "interband_onset_eV": null, "reflectance_percent": {"450 nm": 49, "550 nm": 51, "633 nm": 50, "650 nm": 50}, "permittivity_at_633_nm": {"ε1": 6.1, "ε2": 20}, "interband_ε2": {"0.5 eV": 30, "0.75 eV": 20, "1 eV": 22, "1.25 eV": 25, "1.5 eV": 24, "2 eV": 20, "3 eV": 14, "5 eV": 9.3}, "colour_CIELAB": {"L*": 76, "a*": -1, "b*": 1, "C*": 2}, "sunlight_absorbed_by_an_opaque_piece_percent": 49, "daylight_through_a_10_nm_film_percent": 22, "width_of_hyperbolic_range_eV": 0.0, "absorption_of_a_small_sphere_in_water_um2_per_um3": {"400 to 700 nm": 14, "700 to 1350 nm": 4.4}, "mean_interband_ε2_from_800_to_2500_nm": 23}, "ground_state": {"method": "r²SCAN", "program": "dft", "energy_above_hull_meV_per_atom": 0, "magnetic_order": "none"}, "notes_on_the_results": {"notes": ["The free electrons' plasma energy is 2.69 eV (3.3 along a, 2.1 along b and 2.5 along c). The plasmon is given for light polarised along a, where the crystal conducts best. That polarisation's ε₁ first rises through zero at 0.74 eV, but with an ε₂ of 18 that is too damped to count as a plasmon. The lowest zero that is sharp, or has little loss, is the plasmon at 17.06 eV.", "Up to 8 eV, the mean ε₂ of the transitions between bands has a local peak of 26 at 1.2 eV. For light polarised along a, the ε₂ of the transitions between bands is already over 1 at 0.3 eV, the lowest energy that is looked at, so no onset is given. A clear window, in which it stays under 1 just above the plasmon, is looked for only where the plasmon lies under 5 eV.", "The absorption of a small sphere of it in water has no strong, clear peak between 0.5 and 5 eV, but rises to 50 μm² per μm³ by 5 eV. The sphere's plasmon needs ε₁ near −3.5 and a small ε₂.", "From 4.77 eV to 6.04 eV, ε₁ is negative for one polarisation and positive for another, and that is the widest of several such stretches. But to count as hyperbolic it has to be larger in size than ε₂ in both, and no such range is 0.05 eV wide. Within that stretch it comes nearest at 5.84 eV, where ε is −1.9 + 7.1i along a, −0.69 + 9.3i along b and 0.81 + 8.2i along c."]}, "run_times": {"this_property": ["r²SCAN single point with independent-particle optics (11 atoms, 432 k-points, 86 empty bands): 26 min on 4 vCPUs (AMD EPYC)."]}}